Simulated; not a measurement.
{"fragment": "Ir(cyclo[CCHCHCHCH])(CO)2", "formula": "IrC7H4O2", "face": "Ir(211)", "about": "Part of a network of reactions for the thermal atomic layer deposition of Ir on itself. The slab was cut from the crystal at rev-vdW-DF2's lattice (a = 3.859 Å), and is 8.5 Å thick, with its lowest 50% of atoms held. It has (111) terraces three atoms wide, between (100) steps. In rev-vdW-DF2's tests of this slab with Cl, CO and an adatom, a finer k-mesh than the energies' moved an energy of adsorption by up to 0.008 eV (0.4%), a wider cell (where the site was the same) by 0.009 eV (0.5%), and more held layers by 0.02 eV (1.2%), where the percentages are of those energies' mean size.", "method": "Plane-wave PAW DFT. rev-vdW-DF2 made the structures and vibrations, from starts that learned potentials proposed, and r²SCAN+rVV10, optB88-vdW and RPBE are single points on those structures. optB88-vdW is close kin to rev-vdW-DF2, so their agreement shows little, and RPBE has no dispersion, so it binds large fragments too weakly. A star marks what is adsorbed. Each fragment is alone in its cell on a clean face, where a film that grows is crowded and rough. Energies are electronic, with no zero-point energy unless they say so. The slab is Ir120, with its lowest 60 atoms held, in a cell of 1.82 nm² by 25 Å, with a dipole correction. Its k-mesh is 2×2 shifted for structures and 2×2 shifted for energies, which are extrapolated from a Gaussian smearing of 0.2 eV. Each energy had a search for lower electronic states. rev-vdW-DF2's also tested for a magnet, and the other methods have spin only where it found one. Free molecules and solids were relaxed in rev-vdW-DF2 too, in cells and meshes of their own, and each method has one cutoff for them and the slab. Atoms count as bonded within 1.22 times the sum of their covalent radii plus 0.1 Å, and hollows of different stacking aren't told apart. Wavenumbers are with the slab held still, so by the reduced mass the stretch of a bond to one of its atoms is too low, by up to about half where that atom is much the lighter.", "search": "The learned potential PET-MAD relaxed 112 starts, which were made by docking it at random sites. It then tried 96 changes to the lowest. Another learned potential relaxed 144 more starts. DFT relaxed 4 of the proposed structures.", "known_errors": ["Against 9 binding energies of H, O and small molecules on Ru, Rh and Ir, derived from measurements, the mean absolute error was 0.33 eV (29% of the mean size) in rev-vdW-DF2, 0.49 (43%) in r²SCAN+rVV10, 0.33 (29%) in optB88-vdW and 0.29 (25%) in RPBE. In rev-vdW-DF2, all of them were too strong. RPBE's error is mostly that of NH₃ and two alkanes, which it binds too weakly or not at all. In rev-vdW-DF2, 7 differences between them of over 0.2 eV (0.61 on average) were 25% off, and 100% had the right sign. So rev-vdW-DF2 missed our pass mark (0.2 eV and 25%, with differences under 50% off and 85% right in sign). Trends between faces are barely tested. No measured case had a halogen, a precursor or a large ligand, or was on Mo or a compound.", "In all 26 whole reactions that were checked against tabulated enthalpies (of metal halides, carbonyls and RuO₄), all four methods put the way from the gaseous precursor to the film too far uphill, by a mean 1.6 to 1.9 eV a molecule (47% to 57% of the mean size). Their spread doesn't show this error, and how it's shared among the steps is unknown.", "A random 75 early fragments were searched again, about three times as hard and from another seed. In rev-vdW-DF2 that found a state over 0.1 eV lower (3% of a mean formation energy) in 6 of them, by at most 0.8 eV. The larger ones among them had had about 50 to 65 starts on PET-MAD, where later ones have 112."], "first_starts_that_became_something_else_on_PET-MAD": {"Ir(cyclo[CCHCHCHCH])(CO)* + CO*": 22, "Ir(cyclo[CCHCCHCH])(CO)2* + H*": 3, "Ir(cyclo[CCCHCHCH])(CO)2* + H*": 2, "IrH(cyclo[CCCHCHCH])(CO)* + CO*": 1, "others": 4}, "formation_energy_eV": {"reaction": "Ir(solid) + 7 CH4(g) + 2 H2O(g) → Ir(cyclo[CCHCHCHCH])(CO)2* + 14 H2(g)", "rev-vdW-DF2": 5.45, "r²SCAN+rVV10": 6.13, "optB88-vdW": 5.46, "RPBE": 7.9, "range": "2.45 eV, 39% of their mean size (0.68 eV without RPBE)", "signs": "agree"}, "in_rev-vdW-DF2": {"bonded": "Ir to 5 Ir; C to 1 Ir (×6)", "bonds_to_the_slab_Å": {"Ir1–Ir(s)": [2.7, 2.76, 2.8, 2.85, 2.88], "C2–Ir(s)": [2.11], "C3–Ir(s)": [2.19], "C5–Ir(s)": [2.24], "C7–Ir(s)": [2.22], "C9–Ir(s)": [2.19], "C13–Ir(s)": [2.02]}, "own_bonds_Å": {"Ir1–C2": 2.16, "C2–C3": 1.51, "C3–C5": 1.44, "C5–C7": 1.47, "C2–C9": 1.5, "C7–C9": 1.44, "Ir1–C11": 1.86, "C11–O12": 1.16, "Ir1–C13": 2.06, "C13–O14": 1.18}, "bader_charge_e": -0.26, "bader_charges_e": {"Ir1": 0.39, "C2": -0.21, "C3": -0.09, "C5": -0.09, "C7": -0.09, "C9": -0.09, "C11": 0.96, "O12": -1.1, "C13": 0.8, "O14": -1.07}, "work_function_eV": {"clean": 5.53, "with_it": 5.32}, "d_band_centre_of_the_bonded_atoms_when_clean_eV": -2.06, "largest_move_of_a_slab_atom_Å": 0.14, "wavenumbers_cm-1": "39 56 69 72 104 112 126 211 217 240 328 330 376 389 402 406 468 497 515 570 630 746 757 790 796 837 870 929 971 987 1039 1077 1213 1274 1302 1343 1782 1993 3083 3085 3100 3110", "poses_and_their_eV_above_it_on_the_structures_mesh": [["Ir to 5 Ir; C to 1 Ir (×6)", 0.0], ["Ir to 5 Ir; C to 1 Ir (×7)", 0.23], ["Ir to 5 Ir; C to 1 Ir (×6)", 0.25], ["Ir to 5 Ir; C to 1 Ir (×5)", 0.27]], "structure_Å": "Ir1 0.00 0.00 1.01; C2 2.05 0.50 1.43; C3 3.13 -0.49 1.83; H4 2.89 -1.51 2.13; C5 4.32 0.22 2.21; H6 5.14 -0.20 2.79; C7 4.01 1.66 2.21; H8 4.59 2.38 2.79; C9 2.64 1.83 1.82; H10 2.00 2.67 2.11; C11 -0.01 -1.16 2.46; O12 0.02 -1.90 3.35; C13 -1.44 1.26 1.78; O14 -1.54 1.86 2.79; Ir(s) 0.21 -1.33 -1.40; Ir(s) -0.34 1.40 -1.40; Ir(s) 2.05 0.47 -0.68; Ir(s) -2.04 -1.78 0.03; Ir(s) -2.54 0.94 0.11; Ir(s) 4.46 -0.46 0.09; Ir(s) 3.89 2.28 0.08"}, "notes_on_the_results": {"doubts": ["It has a ring that lies on the slab, and holds its Ir by only one carbon, so it's well on the way to splitting."]}, "run_times": ["a search for a fragment's poses with the learned potential PET-MAD (134 atoms): 1,737 s on 16 vCPUs (AMD EPYC).", "relaxations with a learned potential, and not DFT (134 atoms): 71 s on one shared H100.", "rev-vdW-DF2 relaxation of a slab, 5 runs (120 to 134 atoms): 117 to 1,657 s each on 16 vCPUs (AMD EPYC, Intel Xeon).", "rev-vdW-DF2 single point on a slab, with a search for lower electronic states, 3 runs (120 to 134 atoms): 74 to 1,467 s each on 16 vCPUs (AMD EPYC, Intel Xeon).", "r²SCAN+rVV10 single point on a slab, with a search for lower electronic states, 2 runs (120 to 134 atoms): 255 to 294 s each on 16 vCPUs (AMD EPYC).", "optB88-vdW single point on a slab, with a search for lower electronic states, 2 runs (120 to 134 atoms): 90 to 106 s each on 16 vCPUs (AMD EPYC).", "RPBE single point on a slab, with a search for lower electronic states, 2 runs (120 to 134 atoms): 69 to 81 s each on 16 vCPUs (AMD EPYC).", "rev-vdW-DF2 force constants of an adsorbate by finite differences in the DFT code, 3 runs (134 atoms): 1,449 to 3,106 s each on 16 vCPUs (AMD EPYC, Intel Xeon)."]}